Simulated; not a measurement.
{"formula": "UPb", "space_group": "I4_1/amd", "property": "relaxed structure and formation energy", "method": {"name": "r²SCAN", "program": "dft", "known_error": "On compounds of Pa to Cm in our tests, with or without rVV10, it missed over 50 measured formation enthalpies by 0.07 to 0.08 eV per atom and 147 volumes by 2.2% on average."}, "notes": ["A learned potential took the relaxation's first steps, and DFT finished it. No distortion of lower symmetry was looked for, except any that an order of spins or orbitals brings, so the crystal may be unstable against one.", "The values with spin–orbit coupling rest on a further run, with no atom moved and the spins started along c. All the others leave it out. With Pa to Cm we haven't tested the coupling's effect on the formation energy, which can differ much between functionals.", "The hull is built from a list of measured and predicted phases of these elements, in the same method. Most of those were relaxed by a learned potential and then loosely by DFT, which in a few left the potential's cell as it was.", "In our tests the cohesive energies of Th to Cm missed by up to 1 eV per atom.", "Without spin–orbit coupling, which lowers free atoms of Tl, Pb, Bi and Po, the cohesive energy is too high.", "The states at the Fermi level are averaged over about 0.1 eV.", "The formation energy is relative to α-U and fcc Pb.", "A real form can lie above another if it is made at high pressure or temperature. DFT can also misrank two forms, as r²SCAN puts rutile above anatase, and hcp Co above bcc.", "A partly filled 5f shell has several states in r²SCAN, and a calculation can end in one that is up to 0.1 eV per atom above the lowest, with another gap and another ranking of the magnetic orders. In our tests, r²SCAN's volumes for metals with moments on uranium ran from 4% too small to 7% too large.", "The moments on uranium are the spins alone, without the orbital moment, which opposes the spin and is usually as large or larger. The real moments on uranium, and their order, may be quite different, and in many such metals they vanish.", "Uranium has no stable isotope, so this crystal is radioactive.", "DFT can miss strong correlation in the 5f bands of uranium, so the real states at the Fermi level may be quite different.", "r²SCAN can give a metal moments that are too large, or that the real one lacks, and can choose the wrong order."], "caution": "Some of these results are doubtful; see the notes after them.", "values": {"formation_energy_eV_per_atom": -0.056, "energy_above_hull_meV_per_atom": 87, "cohesive_energy_eV_per_atom": 4.2, "band_gap_eV": 0.0, "states_at_fermi_level_per_eV_per_atom": 0.98, "unenhanced_sommerfeld_coefficient_mJ_per_K2_per_mol_of_atoms": 2.32, "density_g_per_cm3": 12.59, "volume_Å3_per_atom": 29.37, "magnetic_order": "antiferromagnetic", "kind_of_order_is_decided_in_this_method": true, "net_moment_μB_per_formula_unit": 0.0, "formation_energy_with_spin_orbit_eV_per_atom": -0.062, "band_gap_with_spin_orbit_eV": 0.0, "states_at_fermi_level_with_spin_orbit_per_eV_per_atom": 1.04, "dimensions_of_bonding": 3, "is_polar": false, "nearest_neighbours_Å": {"U–Pb": 3.26}, "neighbours": {"U": "8 Pb (4 at 3.26 and 4 at 3.59 Å) and 4 U at 3.59 Å", "Pb": "8 U (4 at 3.26 and 4 at 3.59 Å) and 4 Pb at 3.59 Å [cuboctahedron]"}, "lowest_mixture_of_other_formulas": [{"formula": "UPb2", "space_group": "Cmmm", "share_of_atoms": 0.75, "formation_energy_eV_per_atom": -0.151, "structure_is_by_analogy": true}, {"formula": "U", "share_of_atoms": 0.25}], "energy_above_that_mixture_meV_per_atom": 57}, "measured": ["Measured at an unlisted temperature: a = 4.579 Å and c = 10.518 Å (Brown, Acta Crystallographica 14, 856, 1961; COD 2310899). The relaxed volume is 6.5% larger.", "Measured: density 13.27 g/cm³ (tetragonal, related to α-ThSi2, X-ray density, X-ray powder diffraction).", "Measured on UPb (phase not stated): formation enthalpy -37.6 kJ/mol (298 K).", "Measured: volume 27.57 Å³/atom (diffraction)."], "structure": {"origin_choice": 2, "cell": {"a": 4.617, "c": 11.023}, "sites": [["U", "4a", 0, 0.75, 0.125], ["Pb", "4b", 0, 0.25, 0.375]], "relaxed_in": "r²SCAN", "before_relaxation": {"source": "a measured one from the Crystallography Open Database", "space_group": "I4_1/amd", "origin_choice": 2, "cell": {"a": 4.579, "c": 10.518}, "sites": [["U", "4a", 0, 0.75, 0.125], ["Pb", "4b", 0, 0.25, 0.375]]}}, "notes_on_the_results": {"notes": ["Its volume ends 7% larger than in the measured structure from which it began, which is beyond the usual error.", "The crystal lies 87 meV per atom above another structure of this formula, one built by analogy in space group P4/mmm. That structure has a formation energy of −0.143 eV per atom and 28.9 Å³ per atom, and is listed with 2 atoms in its primitive cell. On its own mesh of k-points, that structure's gap is zero in r²SCAN.", "The relaxed crystal is itself among the listed phases, one from the Materials Project, and the Materials Project or the COD lists a sample in its space group.", "Relaxing the crystal in its magnetic order failed or led to another order, so its structure is not its own minimum."]}, "run_times": {"relaxation_and_ground_state": ["r²SCAN single point, 9 runs: from 8 s (4 atoms, 400 k-points, light settings) to 82 s (8 atoms, 196 k-points, spin-polarised, light settings) on 4 vCPUs (AMD EPYC), summing to 4.9 min.", "r²SCAN single point, 8 runs (spin-polarised): from 51 s (8 atoms, 256 k-points, light settings) to 7.8 min (16 atoms, 108 k-points, light settings) on 16 vCPUs (AMD EPYC), summing to 26 min.", "r²SCAN relaxation, 2 runs (4 atoms, 400 k-points, spin-polarised): 44 s (2 steps) and 2.0 min (7 steps) on 4 vCPUs (AMD EPYC).", "r²SCAN relaxation, 4 runs (spin-polarised): from 69 s (4 atoms, 1,944 k-points, 4 steps) to 8.7 min (8 atoms, 192 k-points, 7 steps) on 16 vCPUs (AMD EPYC), summing to 21 min.", "r²SCAN relaxation (8 atoms, 450 k-points, spin-polarised, 9 steps): 8.1 min on 32 vCPUs (AMD EPYC).", "r²SCAN single point with band energies (8 atoms, 480 k-points, bands at 285 k-points, spin-polarised): 1.9 min on 16 vCPUs (AMD EPYC).", "r²SCAN single point with density of states (8 atoms, 100 k-points, 800-point k-mesh for the density of states, spin-polarised): 44 s on 16 vCPUs (AMD EPYC).", "r²SCAN+SOC single point with density of states (8 atoms, 100 k-points, 800-point k-mesh for the density of states): 8.3 min on 16 vCPUs (AMD EPYC).", "Together these used 20 vCPU-hours."]}}